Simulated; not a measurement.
{"title": "HF splitting its H–F bond over InF and O, with a second HF as the proton's relay, on fluorinated bixbyite In₂O₃(111), with 3.4 bridging F per nm², at site 2", "sort": "a cation's further halogenation", "process": "chemical etching, by neutral molecules or atoms in a vacuum, with no ions, light or solvent", "equation": "*InF + *O + HF(g) + HF(g) → *InF–F + *O–H + HF(g)", "notation": "A star marks an atom that is bound to the rest of the solid, a dot a dangling bond, and (g) one molecule or atom in the gas. A cation is written with every halogen that touches it, shared ones included, and without its other anions, so that isn't its valence.", "surface": "fluorinated bixbyite In₂O₃(111), with 3.4 bridging F per nm².", "molecules": ["HF, hydrogen fluoride"], "series": [{"series": "A molecule parts over two of the surface's atoms (the etchant: HF; the surface: fluorinated bixbyite In₂O₃(111), with 3.4 bridging F per nm²; the site: 2; the cation's halogens: F; the atoms to which its halves are drawn: In and O)", "what_changes": "the proton's relay", "here": "HF"}, {"series": "A molecule parts over two of the surface's atoms (the etchant: HF; the proton's relay: HF; the cation's halogens: F; the atoms to which its halves are drawn: a cation and O)", "what_changes": "the surface and its site", "here": "fluorinated bixbyite In₂O₃(111), with 3.4 bridging F per nm²; site 2, In and O"}], "method": {"slab": "The slab was cut from the bulk crystal, with 3 trilayers, of which the lowest is held. Some of the top layer's O were each exchanged for two F, at places that were sought with the learned potential PET-MAD and ranked in r²SCAN+rVV10. Its back has the same ending, which is held too. For this record DFT relaxed all but the 43 held atoms of the slab's 126 (In₄₈O₆₆F₁₂), in a periodic cell of 14.32 by 14.32 Å at 120° (1.78 nm²) that is 25 Å high. The cell's sides and the held atoms' places were set beforehand, with our DFT code, another plane-wave PAW code.", "dft": "Plane-wave PAW DFT in VASP 6.6.1, with a cutoff of 500 eV, the Γ point alone, Gaussian smearing of 0.01 eV and a dipole correction. Each gas is one molecule in a box, at the same cutoff. The PAW datasets are VASP's F_GW_new, H_GW, In_d and O_GW_new, whose projectors are applied in real space on slabs. Structures were converged on r²SCAN+rVV10's own forces, to 0.03 eV/Å unless a doubt says otherwise, by our optimiser, in which a learned potential only chooses the next point. Each energy is then a single point from a fresh start, with its total moment held at a whole number. Where a closed shell on a slab had orbitals that polarise easily, or a narrow gap, a start with opposed moments was tried too, and a triplet if that won, if the gap was narrow or, in r²SCAN+rVV10, if one atom had filled and empty levels close together. A molecule with a small gap was tried at other total moments. Other methods began from r²SCAN+rVV10's moments, and on a slab kept an open shell's total. The lowest state is given, and that search can miss a lower one. The values in HSE06-D3(BJ), rev-vdW-DF2 and RPBE are such single points on r²SCAN+rVV10's structures, and not those methods' own minima or saddles. RPBE has no dispersion term, so can put a state that dispersion binds, as it does a large adsorbed molecule, far too high. Short launches in RPBE start each run, seed its spins, and print the charges of r²SCAN+rVV10's orbitals, which they then hold still. Their energies and forces, of which VASP can warn, aren't used. HSE06's exact exchange is on VASP's coarser grid (PRECFOCK = Fast), which by an estimate puts about 1% of such cases off by 0.02 to 0.05 eV, or over 10% of a small value.", "search": "Paths were searched with the potential PET-MAD (PET-MAD-S 1.6, learned from r²SCAN without spin), with D3(BJ) added. From 5 choices of reacting atoms it relaxed 179 poses with the bonds half made, tried to climb from 33 of them to saddles, and drove the bonds from 16 other starts, and found 13 paths, repeats included. 5 of the lowest paths were then tried in DFT. The record gives one that runs downhill from the gas if there is one, and otherwise the lowest, preferring those without side reactions. A lower path, or another reaction altogether, may exist. Any barrier between the gas and the path's start wasn't searched for in DFT. Beside those counts, a second search from 40 new starts, with another learned potential, offered DFT two further paths. The lowest product was also sought by a second search, from new starts.", "zero_point_terms": "They are harmonic, from the vibrations of 13 atoms at and around the reacting bonds, with all the others held. DFT's are from central differences of 0.03 Å, which soften the turning of an X–H, so that a free H₂'s or HF's reads up to about 200i cm⁻¹. "}, "known_errors": ["This sort of step hasn't been checked against measurements. Where 17 saddles from the same search were set against experiments, mostly for small molecules on silicon and metals, r²SCAN+rVV10's energy from the gas was off by 0.38 eV on average (70% of their mean size), and too low in 16. These checks, and any counts of repeated searches, are from calculations in our DFT code, another code. The quickest 26 of 28 steps that were searched afresh in both codes had the same sort of outcome, though in one a search found only a part of the path. Their r²SCAN+rVV10 barriers and other energies differed by a mean 0.018 eV (under 2%), and by at most 0.05 eV but for two reaction energies (0.13 and 0.28 eV), whose searches probably found different products. The other 2 weren't compared.", "In a random 44 steps with a whole barrier, a harder search from another seed moved that by a mean 0.04 eV (3%), and lowered no highest saddle by over 0.05 eV, but in two it found only a barrier 0.3 or 0.5 eV (5 or 48%) higher. Of eight with a partial or stray path, it lowered one by 1.05 eV (75% of those barriers' mean). Of 11 with no barrier, it gave a saddle in one. ", "Energies are electronic ones, extrapolated to no smearing, with no zero-point, thermal or entropy terms and no spin–orbit coupling. They hold for this slab and coverage, and the slab's size wasn't varied for this case."], "doubts": ["Some of these results are doubtful; see the notes after them."], "reacting_bonds": {"mechanism_searched": "The molecule's F goes to In. Its H goes to O. The proton goes by way of a second HF, which takes it and gives up one of its own.", "site_and_mechanism": "over two bonded atoms", "bonds_to_form": ["In103–F127", "F129–H128", "O115–H130"], "bonds_to_break": ["F127–H128", "F129–H130"], "bonds_free_to_break_or_stay": ["In103–O115"]}, "outcome": "No saddle was found. The atoms were dragged into the product's bonding, and fell out of it when they were let go. So as far as it was followed, the step needs only the rise to the products apart. The rest of the way to the gas wasn't calculated.", "values": [{"quantity": "rise with no saddle", "definition": "The energy of the products apart less that of the path's start. r²SCAN+rVV10 found no saddle on the way. The other methods didn't test for one.", "eV": {"r²SCAN+rVV10": 0.98, "HSE06-D3(BJ)": 0.79, "rev-vdW-DF2": 0.8, "RPBE": 0.43}, "agreement": "The slab's 3 methods with dispersion span 0.19 eV, or 19% of r²SCAN+rVV10's value.", "zero_point_term_to_add_eV": {"r²SCAN+rVV10": -0.06}}, {"quantity": "reaction energy", "definition": "The energy of the products apart less that of the reactants apart. It's negative where the step releases energy. The surface after was relaxed from this path's end, and may not be in its lowest form.", "eV": {"r²SCAN+rVV10": -1.19, "HSE06-D3(BJ)": -1.09, "rev-vdW-DF2": -0.91, "RPBE": -0.47}, "agreement": "The slab's 3 methods with dispersion agree on the sign, and span 0.28 eV, or 24% of r²SCAN+rVV10's value. RPBE, without dispersion, has the same sign as r²SCAN+rVV10.", "zero_point_term_to_add_eV": {"r²SCAN+rVV10": 0.11}}], "notes": ["A separate search over sites and conformers found no product of this equation alone that lies more than 0.05 eV below this path's."], "states": {"about": "All of these are r²SCAN+rVV10's, unless a key names another method. An atom's number is its place in the cell, and a bonded neighbour is any atom within about 1.3 times the sum of the covalent radii, which at a saddle can be a mere contact. Energies count from the surface before the step, with any arriving gas far away. Stiff vibrations are the harmonic ones above 1300 cm⁻¹, of the atoms around the reacting bonds alone. A slab's gap and edges are those of the whole thin slab at its k-points, surface states and underside included, so they aren't the material's own. Where a molecule has no bound empty level, its LUMO is a state of its box. The dipole is the whole cell's, and is positive where its positive end is on top. Bader's charges are from VASP's smooth valence density, in basins that critic2 found, and in tests lay up to 0.23 e from those of our DFT code (about 6% of Si's, and 10% of H's). ", "in_order": [{"state": "the surface before the step", "is": "a minimum", "lengths_Å": {"In103–O115": 2.2}, "bonded_neighbours_Å": {"In103": "O112 2.15, O88 2.16, O115 2.20, O79 2.25, O93 2.27, F124 2.28", "O115": "In106 2.13, In108 2.14, In103 2.20"}, "bader_charges_e": {"In103": 1.97, "O115": -1.24}, "gap_eV": {"r²SCAN+rVV10": 1.73, "HSE06-D3(BJ)": 2.7}, "band_edges_from_the_vacuum_eV": {"r²SCAN+rVV10": {"highest_filled": -7.26, "lowest_empty": -5.52}, "HSE06-D3(BJ)": {"highest_filled": -7.98, "lowest_empty": -5.27}}, "dipole_e_Å": -0.01}, {"state": "the first arriving gas", "is": "a molecule of HF", "lengths_Å": {"F127–H128": 0.92}, "stiff_vibrations_per_cm": [4055], "bonded_neighbours_Å": {"F127": "H128 0.92", "H128": "F127 0.92"}, "bader_charges_e": {"F127": -0.77, "H128": 0.77}, "homo_lumo_gap_eV": {"r²SCAN+rVV10": 9.72, "HSE06-D3(BJ)": 10.73}}, {"state": "the second arriving gas", "is": "a molecule of HF", "lengths_Å": {"F129–H130": 0.92}, "stiff_vibrations_per_cm": [4055], "bonded_neighbours_Å": {"F129": "H130 0.92", "H130": "F129 0.92"}, "bader_charges_e": {"F129": -0.77, "H130": 0.77}, "homo_lumo_gap_eV": {"r²SCAN+rVV10": 9.72, "HSE06-D3(BJ)": 10.73}}, {"state": "the path's start", "is": "a minimum", "energy_eV": -2.17, "lengths_Å": {"In103–F127": 2.14, "F129–H128": 1.11, "O115–H130": 0.97, "F127–H128": 1.17, "F129–H130": 2.12, "In103–O115": 2.5}, "stiff_vibrations_per_cm": [1332, 1543, 3699], "bonded_neighbours_Å": {"In103": "O112 2.10, O88 2.12, O93 2.18, O79 2.22, O115 2.50, F127 2.14", "O115": "H130 0.97, In108 2.15, In106 2.32, In103 2.50", "F127": "H128 1.17, In103 2.14", "H128": "F129 1.11, F127 1.17", "F129": "H128 1.11, In106 2.24", "H130": "O115 0.97"}, "bader_charges_e": {"In103": 1.98, "O115": -1.31, "F127": -0.76, "H128": 0.74, "F129": -0.78, "H130": 0.67, "sum over the atoms from the gas": -0.12}, "gap_eV": {"r²SCAN+rVV10": 1.77, "HSE06-D3(BJ)": 2.73}, "dipole_e_Å": -0.2, "other_bonds_since_the_reactants": "In98–F124 and In106–F129 formed, and In103–F124 parted"}, {"state": "the path's end", "is": "no minimum, but the point to which the atoms were dragged", "energy_eV": -1.36, "lengths_Å": {"In103–F127": 2.06, "F129–H128": 0.92, "O115–H130": 1.0, "F127–H128": 2.65, "F129–H130": 3.69, "In103–O115": 3.09}, "other_bonds_since_the_reactants": "In98–F124 formed"}, {"state": "the surface after the step", "is": "a minimum", "lengths_Å": {"In103–F127": 2.04, "O115–H130": 1.0, "In103–O115": 3.16}, "stiff_vibrations_per_cm": [3015], "bonded_neighbours_Å": {"In103": "F127 2.04, F124 2.49, O93 2.13, O88 2.14, O112 2.14, O79 2.29", "O115": "H130 1.00, In108 2.12, In106 2.12", "F127": "In103 2.04", "H130": "O115 1.00"}, "bader_charges_e": {"In103": 1.98, "O115": -1.31, "F127": -0.74, "H130": 0.68}, "gap_eV": {"r²SCAN+rVV10": 1.76, "HSE06-D3(BJ)": 2.73}, "band_edges_from_the_vacuum_eV": {"r²SCAN+rVV10": {"highest_filled": -7.43, "lowest_empty": -5.66}, "HSE06-D3(BJ)": {"highest_filled": -8.14, "lowest_empty": -5.42}}, "dipole_e_Å": -0.19, "other_bonds_since_the_reactants": "In98–F124 formed"}, {"state": "the leaving gas", "is": "a molecule of HF", "lengths_Å": {"F129–H128": 0.92}, "stiff_vibrations_per_cm": [4045], "bonded_neighbours_Å": {"H128": "F129 0.92", "F129": "H128 0.92"}, "bader_charges_e": {"H128": 0.75, "F129": -0.75}, "homo_lumo_gap_eV": {"r²SCAN+rVV10": 9.72, "HSE06-D3(BJ)": 10.72}}]}, "structures": {"about": "Positions in Å of the reacting groups and the atoms that hold them, with the vacuum along +z. The minima and saddles are r²SCAN+rVV10's. The slab is periodic in its plane, so two bonded atoms may be printed a cell apart.", "the path's start": "O79 10.84 5.92 11.20; O88 9.12 7.40 12.77; O93 12.50 7.57 12.86; In103 10.81 6.29 13.39; In106 7.23 6.38 13.64; In108 8.93 2.70 13.41; O112 12.40 4.97 13.79; O115 8.90 4.79 13.92; F124 10.64 9.06 14.56; F127 10.38 6.46 15.48; H128 9.23 6.61 15.66; F129 8.12 6.60 15.68; H130 9.01 4.84 14.89", "the surface after the step": "O79 10.86 5.95 11.22; O88 9.08 7.35 12.72; O93 12.61 7.61 12.82; In103 10.90 6.50 13.44; In106 7.16 6.32 13.54; In108 8.87 2.77 13.48; O112 12.41 5.02 13.77; O115 8.39 4.71 14.17; F124 10.70 8.77 14.45; F127 10.10 6.12 15.28; H130 9.06 5.11 14.81"}, "notes_on_the_results": {"doubts": ["The path's start is a minimum at -2.17 eV in r²SCAN+rVV10, in which F127–H128 and F129–H130 parted already. No saddle was located for that, and the path covers only the way on from there.", "Another proposed path, which might be lower, came to nothing in DFT. A fragment took another site first.", "One of the potential's lowest adsorbed complexes reacted as DFT relaxed it, by this step or another, so there may be a way with no barrier."]}, "run_times": ["search for the step's paths with the learned potential PET-MAD and D3(BJ) (130 atoms): 6,678 s on 16 vCPUs (AMD EPYC).", "starts for a second search with the learned potential PET-MAD and D3(BJ) (130 atoms): 607 s on 8 vCPUs (AMD EPYC).", "searches for saddles and their ends with a learned potential, and not DFT (130 atoms): 101 s on one shared H100.", "single points on a second search's paths with the learned potential PET-MAD and D3(BJ) (130 atoms): 208 s on 4 vCPUs (AMD EPYC).", "r²SCAN+rVV10 relaxation in VASP, with the learned potential PET-MAD choosing the steps, 7 runs (126 to 130 atoms): 752 to 3,024 s each on 32 vCPUs (AMD EPYC, Intel Xeon).", "r²SCAN+rVV10 single point in VASP, after a rough start in RPBE, 9 runs (126 to 130 atoms): 502 to 1,047 s each on 32 vCPUs (AMD EPYC, Intel Xeon).", "r²SCAN+rVV10 relaxation of a molecule in VASP, with the learned potential PET-MAD choosing the steps, 2 runs (2 atoms): 69 to 112 s each on 8 vCPUs (AMD EPYC).", "r²SCAN+rVV10 single point of a molecule in VASP, after a rough start in RPBE, 2 runs (2 atoms): 94 to 100 s each on 8 vCPUs (AMD EPYC).", "r²SCAN+rVV10 search for saddles and their ends in VASP, with the learned potential PET-MAD choosing the steps (130 atoms): 34,070 s on 32 vCPUs (Intel Xeon).", "search for the lowest product with the learned potential PET-MAD and D3(BJ), 2 runs (128 to 130 atoms): 336 to 450 s each on 16 vCPUs (AMD EPYC, Intel Xeon).", "first guesses at the step's saddles with the learned potential PET-MAD and D3(BJ) (128 atoms): 286 s on 16 vCPUs (Intel Xeon).", "relaxations with a learned potential, and not DFT (128 atoms): 44 s on one shared H100.", "checks of the proposed structures with the learned potential PET-MAD and D3(BJ) (128 atoms): 19 s on 8 vCPUs (Intel Xeon).", "rev-vdW-DF2 single point of a molecule in VASP, after a rough start in RPBE, 2 runs (2 atoms): 34 to 37 s each on 8 vCPUs (AMD EPYC).", "RPBE single point of a molecule in VASP, after a rough start in RPBE, 2 runs (2 atoms): 20 to 21 s each on 8 vCPUs (AMD EPYC).", "HSE06-D3(BJ) single point of a molecule in VASP, after a rough start in RPBE, 2 runs (2 atoms): 29 to 30 s each on 8 vCPUs (AMD EPYC).", "rev-vdW-DF2 single point in VASP, after a rough start in RPBE, 3 runs (126 to 130 atoms): 589 to 769 s each on 16 vCPUs (AMD EPYC, Intel Xeon).", "RPBE single point in VASP, after a rough start in RPBE, 3 runs (126 to 130 atoms): 421 to 500 s each on 16 vCPUs (AMD EPYC, Intel Xeon).", "HSE06-D3(BJ) single point in VASP, after a rough start in RPBE, 3 runs (126 to 130 atoms): 1,670 to 2,128 s each on 32 vCPUs (AMD EPYC, Intel Xeon).", "r²SCAN+rVV10 force constants by finite differences in VASP, 3 runs (126 to 130 atoms): 9,595 to 16,003 s each on 32 vCPUs (AMD EPYC, Intel Xeon).", "r²SCAN+rVV10 force constants by finite differences in VASP, 2 runs (2 atoms): 227 to 263 s each on 8 vCPUs (AMD EPYC)."]}